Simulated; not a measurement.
{"property": "capture of carriers at a defect's level", "host": "zinc-blende GaAs", "formula": "GaAs", "space_group": "F-43m", "defect": "C on a site of As next to Ga on a site of As", "symbol": "C_As–Ga_As", "level": "(-2/-3)", "series": ["Capture at the levels of C_As–Ga_As in zinc-blende GaAs", "Capture at the (-2/-3) level of C_As in zinc-blende GaAs, alone and with a neighbouring defect", "Capture at the (-2/-3) level of Ga_As in zinc-blende GaAs, alone and with a neighbouring defect"], "method": "Every value is calculated by DFT, and not measured, in our plane-wave PAW DFT code. Each is under its method's name: the screened hybrid HSE06; DD-r²SCAN, which is r²SCAN with a share of 1/ε∞ = 0.086 of unscreened exact exchange; the middle-range hybrid HISS; or plain r²SCAN, whose gap is too narrow. The cell has 216 sites, on r²SCAN's lattice, with one mean-value k-point and smooth cutoffs centred on 390 eV (HSE06, DD-r²SCAN, HISS and r²SCAN). The defect's runs and the band edges take large frozen cores for As. Each charge's start came from a search of many sites, shapes and spins in r²SCAN and HSE06, on an earlier build. HSE06 relaxed those starts. To find two states that a downhill path joins, one charge's structure is then given the other charge and relaxed. Each method relaxed both states at those spins, and followed each along the line through the minima, with closed shells kept unpolarised. Lower electronic states were searched for at both minima's structures, and not at the other points. The points take a looser SCF tolerance than the default, which moved a test's energy by under 0.2 meV. Where the carrier leaves its orbital on the defect, the difference of the two curves is extended as a straight line. Levels have Kumagai and Oba's correction (Phys. Rev. B 89, 195205), and count from that method's own band edges. The ions beyond the cell are added, as a second vibration that a point charge displaces, to the relaxation energies, Huang–Rhys factors, light, barriers and cross-sections. Cross-sections follow Alkauskas, Yan and Van de Walle (Phys. Rev. B 90, 075202), on each method's anharmonic curves. All take HSE06's electron–phonon coupling with the bands within 26 meV of the edge, uncorrected for the cell's charge, and a point charge's Sommerfeld factor at HSE06's harmonic mean mass. That analysis is by our own code. There is no spin–orbit coupling, dispersion term, vibrational entropy or narrowing of the gap by vibrations.", "lab_check": {"result": "This kind missed most of the marks that were set before it was compared with measurements. Only its levels passed. The figures are HSE06's, mostly for Si, Ge and GaN, and no gate oxide or silicon nitride was checked.", "levels": "Passed in HSE06 and DD-r²SCAN, and missed in the other two. 55 of 57 were found, and missed by 0.13 eV on average (10% of the gap), and by up to 0.67. DD-r²SCAN's missed by 0.13, HISS's by 0.18 and r²SCAN's by 0.28. Differences within a host missed by 0.14 eV, which is 90% of their mean size, though those over 0.2 eV had the right sign in 93% of pairs. The only three in oxides (Ga₂O₃ and ZnO) were all about 0.4 eV too shallow (34 to 71% of their depth). HSE06's gaps of GaN and AlN are 8% too narrow, and the other hybrids' 5 to 16% too wide. Oxides' gaps may be further off.", "relaxation_energies": "Missed. 20 were too large by 0.17 eV on average (53% of the measured mean), as an offset and not a factor, and the other hybrids' were larger still. In GaN about 0.07 eV of that comes from how the measured ones are defined. Changes within a host were good to 28%, and those over 0.1 eV had the right sign in 96% of pairs. Ten phonon energies were 37% too low, largely as they leave out the ions beyond the cell.", "light": "Missed. All 16 energies were too low, by 0.45 eV on average (17%; DD-r²SCAN's missed by 12% and HISS's by 11%) and by up to 1.3 in ZnO, though changes over 0.2 eV within a host all had the right sign. Ten widths in GaN were within 11% on average, but their order was unreliable.", "cross_sections": "Missed badly. 30 of 44 got a value. The 16 that release under three times their relaxation energy were off by a median factor of 10, and by up to 10⁵. The other 14 were off by a median factor of about 6,000, and by up to 10¹⁰ or more, nearly all too low, as were all 7 at attractive centres.", "barriers": "Missed. The cross-sections' own had a value for only 11, which missed by 0.02 eV on average, or as much as their size. Of the 16 classical barriers on the curves, 8 were under 0.1 eV, and the rest were 0.12 to 2.3 eV. So a high barrier or a small cross-section here doesn't show that the real capture is slow."}, "known_error": "A random sample, of 69 levels of 25 defects, was repeated in HSE06 in a cell about twice as large, at one k-point. In gaps over 2 eV the levels moved by 0.3% of the gap on average, the relaxation energies by 1.5% of their mean and the barriers by 5% of theirs. In narrower gaps those were 1.3%, 7% and 27%, the last mostly in a few cases. Cross-sections typically moved under twofold, but at worst by over 10⁵ (in Ge). By the later, fuller set of those repeats, about one in nine distances between the minima, and one in seven Huang–Rhys factors, moved by 10% or more. Searching 26 crossings in all coordinates changed their barriers by about 20% of their mean, and lowered 5 by over 0.1 eV. In a small cell, VASP's HSE06 repeated 172 sums of the two relaxation energies to 0.3% of their mean in the wider gaps, and to 0.5% in the narrower. In one more it ended in another electronic state, and was 55% higher. A barrier that rests on an extended curve is rough. Searching 61 defects again, with three times the random moves, found a lower state at 7 of their 183 stable charges (4%).", "definitions": "Q is the mass-weighted distance along the straight line from the higher charge's minimum (x = 0) to the lower's (x = 1). A charge's relaxation energy is its energy at the other's structure above its own minimum. Its phonon energy is from the cell's curvature along Q about that minimum, and its Huang–Rhys factor counts the phonons in its relaxation. A barrier on the curves is the least classical energy at which the two states meet, with the carrier at its band's edge. Tunnelling or a crossing off the line can make a real activation energy far lower, and a repulsive centre's field adds to it. Marcus's is (released − λ)²/4λ, for the mean relaxation energy λ, where the two are within twofold. A capture is inverted if it releases more than the final charge's relaxation energy. Light's energies are vertical ones, between the level and that band's edge. They're given where they lie in the gap and both charges keep the carrier on the defect, and don't show that it glows. A width is at half height, for a Gaussian. It takes one vibration along the line for all those in the cell, and so is narrower than they would give wherever soft and stiff ones both take part. A cross-section is for direct capture by many phonons alone, into one final structure, and is the coefficient over √(3kT/m), with the density-of-states mass. It leaves out capture through excited or hydrogen-like states, other vibrations, Auger capture and light, so a real one can be far larger. The carrier is taken to be in its band, though many oxides trap holes by themselves. A host's atom between the sites, with an empty site beside it, has sometimes just swung aside by about 1 Å, with its bonds whole. A small v is a vacancy.", "notes_with_values_in_HSE06_unless_they_name_another_method": ["Some of these results are doubtful; see the notes after them."], "band_gap_eV": {"HSE06": 1.35, "DD-r²SCAN": 1.35, "HISS": 1.72, "r²SCAN": 0.96}, "level_above_valence_band_eV": {"HSE06": 1.11, "DD-r²SCAN": 1.1, "HISS": 1.27, "r²SCAN": 0.9}, "distance_between_the_minima_u½Å": {"HSE06": 2.7, "DD-r²SCAN": 2.55, "HISS": 2.6, "r²SCAN": 2.46}, "longest_move_of_an_atom_Å": {"HSE06": 0.13, "DD-r²SCAN": 0.12, "HISS": 0.12, "r²SCAN": 0.12}, "part_of_each_relaxation_energy_from_ions_beyond_the_cell_eV": 0.01, "states": [{"charge": -2, "net_spin_μB": 1, "structure_in_HSE06": "One C lies on a 4-fold site of As, with 4 Ga at 2.02 to 2.04 Å. One Ga lies on a 4-fold site of As, with 4 Ga at 2.40 to 2.55 Å. Those two atoms are 4.01 Å apart.", "relaxation_energy_eV": {"HSE06": 0.2, "DD-r²SCAN": 0.19, "HISS": 0.24, "r²SCAN": 0.16}, "phonon_energy_meV": {"HSE06": 15, "DD-r²SCAN": 15, "HISS": 17, "r²SCAN": 14}, "Huang_Rhys_factor": {"HSE06": 13.0, "DD-r²SCAN": 12.0, "HISS": 14.0, "r²SCAN": 11.0}}, {"charge": -3, "net_spin_μB": 0, "structure_in_HSE06": "One C lies on a 4-fold site of As, with 4 Ga at 2.01 to 2.06 Å. One Ga lies on a 4-fold site of As, with 4 Ga at 2.38 to 2.40 Å. Those two atoms are 3.93 Å apart.", "relaxation_energy_eV": {"HSE06": 0.23, "DD-r²SCAN": 0.22, "HISS": 0.29, "r²SCAN": 0.19}, "phonon_energy_meV": {"HSE06": 16, "DD-r²SCAN": 17, "HISS": 20, "r²SCAN": 16}, "Huang_Rhys_factor": {"HSE06": 14.0, "DD-r²SCAN": 13.0, "HISS": 15.0, "r²SCAN": 11.0}}], "electron_capture": {"reaction": "C_As–Ga_As(-2) + e⁻ → C_As–Ga_As(-3)", "centre": "repulsive", "energy_released_eV": {"HSE06": 0.24, "DD-r²SCAN": 0.25, "HISS": 0.45, "r²SCAN": 0.06}, "barrier_on_the_curves_eV": {"HSE06": 0.0, "DD-r²SCAN": 0.0, "HISS": 0.02, "r²SCAN": 0.02}, "Marcus's_barrier_eV": {"HSE06": 0.0, "DD-r²SCAN": 0.0, "HISS": 0.03, "r²SCAN": 0.02}, "emitted_light_eV": {"HISS": 0.16}, "absorbed_light_that_frees_the_carrier_eV": {"HSE06": 0.44, "DD-r²SCAN": 0.44, "HISS": 0.69, "r²SCAN": 0.22}, "direct_multiphonon_cross_section_at_300_K_cm²": {"HSE06": 2.3e-17, "DD-r²SCAN": 2.2e-17, "HISS": 1.4e-17, "r²SCAN": 4.1e-18}, "its_range_among_the_hybrids_in_decades": 0.2, "in_HSE06": {"coupling_eV_per_u½Å": 0.0037, "coupling_taken_at": "C_As–Ga_As(-3)", "Sommerfeld_factor_at_300_K": 0.064, "coefficient_at_300_K_cm³_per_s": 1.1e-09, "cross_section_cm²": {"150 K": 1.5e-17, "450 K": 2.5e-17}, "its_activation_energy_near_300_K_eV": 0.01}}, "hole_capture": {"reaction": "C_As–Ga_As(-3) + h⁺ → C_As–Ga_As(-2)", "centre": "attractive", "energy_released_eV": {"HSE06": 1.11, "DD-r²SCAN": 1.1, "HISS": 1.27, "r²SCAN": 0.9}, "barrier_rests_on_an_extended_curve_in": "HSE06, DD-r²SCAN, HISS and r²SCAN", "barrier_on_the_curves_eV": {"HSE06": 1.43, "DD-r²SCAN": 1.52, "HISS": 1.96, "r²SCAN": 1.09}, "Marcus's_barrier_eV": {"HSE06": 0.92, "DD-r²SCAN": 0.98, "HISS": 0.94, "r²SCAN": 0.74}, "emitted_light_eV": {"HSE06": 0.91, "DD-r²SCAN": 0.91, "HISS": 1.03, "r²SCAN": 0.74}, "its_width_at_0_K_eV": {"HSE06": 0.13, "DD-r²SCAN": 0.13, "HISS": 0.14, "r²SCAN": 0.12}, "absorbed_light_that_frees_the_carrier_eV": {"HSE06": 1.34, "DD-r²SCAN": 1.32, "HISS": 1.56}, "doubts_on_the_cross_section": "In HSE06 the capture releases over three times its relaxation energy, where one vibration gives far too little, and other routes usually take over. An attractive centre often captures much faster through its hydrogen-like states.", "direct_multiphonon_cross_section_at_300_K_cm²": {"HSE06": "under 1e-24", "DD-r²SCAN": "under 1e-24", "HISS": "under 1e-24", "r²SCAN": "under 1e-24"}, "in_HSE06": {"coupling_eV_per_u½Å": 0.016, "coupling_taken_at": "C_As–Ga_As(-2)", "Sommerfeld_factor_at_300_K": 13.0}}, "agreement_between_methods": {"the_level_lies": {"in the gap's upper half": "HSE06, DD-r²SCAN, HISS and r²SCAN"}, "the_lower_barrier_on_the_curves_is": {"the electron's": "HSE06, DD-r²SCAN, HISS and r²SCAN"}, "the_electron's_capture_is": {"inverted": "HSE06, DD-r²SCAN and HISS", "not inverted": "r²SCAN"}, "the_hole's_capture_is": {"inverted": "HSE06, DD-r²SCAN, HISS and r²SCAN"}, "range_of_λ_among_the_hybrids_as_percent_of_its_mean": 27}, "atoms_in_HSE06": {"orbital_that_takes_the_carrier": "By Löwdin's projections at x = 0.5 and one k-point, which can make like atoms differ, it has 24% on Ga1 (mostly p), 14% on Ga2 (mostly p), 6% on Ga8 (mostly p) and 6% on Ga7 (mostly p), and 10% on the half of the atoms that is furthest from the defect.", "bonds_and_near_distances_that_change_most_Å_from_-2_to_-3": ["Ga2–Ga1 2.549 → 2.400", "Ga8–As2 2.453 → 2.494", "Ga7–As1 2.453 → 2.494", "Ga8–Ga1 2.416 → 2.378", "Ga7–Ga1 2.416 → 2.378", "Ga2–C1 2.024 → 2.058"], "columns": "atom | place at x = 0, in Å from the defect's middle | move to x = 1, in Å | moments at x = 0 and 1, in μB | Bader charges likewise", "nearest_atoms": ["C1 | -1.42 0.04 -1.42 | 0.00 -0.03 0.00 | 0.02 0.00 | -1.49 -1.50", "Ga1 | 1.42 -0.04 1.42 | -0.06 -0.01 -0.05 | 0.23 0.00 | -0.05 -0.03", "Ga2 | -0.23 -1.08 -0.23 | 0.05 0.02 0.05 | 0.16 0.00 | 0.76 0.68", "Ga3 | -2.57 -1.17 -2.57 | 0.01 -0.01 0.01 | 0.01 0.00 | 0.98 0.99", "Ga4 | -2.57 1.21 -0.20 | 0.03 -0.02 0.01 | 0.00 0.00 | 0.98 0.98", "Ga5 | -0.20 1.21 -2.57 | 0.01 -0.02 0.03 | 0.00 0.00 | 0.98 0.98", "Ga6 | 2.83 -1.38 2.83 | -0.06 0.00 -0.06 | 0.01 0.00 | 0.54 0.52", "Ga7 | 2.82 1.32 -0.01 | -0.01 0.04 0.12 | 0.06 0.00 | 0.54 0.51", "Ga8 | -0.01 1.32 2.82 | 0.12 0.04 -0.01 | 0.06 0.00 | 0.54 0.51", "As1 | 4.33 -0.01 -1.42 | -0.04 0.03 0.04 | 0.00 0.00 | -0.83 -0.83", "As2 | -1.42 -0.01 4.33 | 0.04 0.03 -0.04 | 0.00 0.00 | -0.83 -0.83"]}, "curves_in_HSE06": {"columns": "x | Q in u½Å | the cell's energy in eV above its own minimum, of C_As–Ga_As(-2) | of C_As–Ga_As(-3). Brackets mark a point that the curve leaves out, as one charge's electrons are changing their state there or before it, and a dash one that wasn't obtained.", "points": ["-3.85 | -10.38 | 2.576 | –", "-2.78 | -7.50 | 1.388 | (2.595)", "-1.80 | -4.85 | 0.594 | 1.531", "-0.86 | -2.32 | 0.138 | 0.712", "0.00 | 0.00 | 0.000 | 0.215", "0.25 | 0.67 | 0.012 | 0.123", "0.50 | 1.35 | 0.047 | 0.055", "0.75 | 2.02 | 0.105 | 0.014", "1.00 | 2.70 | 0.187 | 0.000", "1.79 | 4.83 | (0.497) | 0.151", "2.56 | 6.90 | – | 0.623", "3.29 | 8.87 | – | 1.429", "4.00 | 10.79 | – | 2.638"]}, "host_crystal": {"primitive_cell_Å": ["2.8340 -2.8341 0.0000", "-2.8340 0.0000 -2.8340", "2.8340 2.8341 0.0000"], "supercell_matrix": [[3, 6, 3], [3, 0, 3], [3, 0, -3]], "nearest_image_Å": 17, "means_over_directions_in_r²SCAN": {"optical_permittivity": 11.67, "static_permittivity": 13.6, "mean_longitudinal_optical_phonon_meV": 36}, "masses_of_one_band_and_valley_in_HSE06": {"electron": {"density_of_states": 0.061, "harmonic_mean": 0.061}, "hole": {"density_of_states": 0.58, "harmonic_mean": 0.13}}}, "notes_on_the_results": {"notes_with_values_in_HSE06_unless_they_name_another_method": ["In the search for starts this pair at -2 and -3 lay above its separated parts at every Fermi level, so there it isn't bound, and would last only while they can't move.", "In this host bonds that should be equal can come out slightly unequal. "]}, "run_times": ["HSE06 relaxation and search for lower electronic states in our DFT code, 3 runs (216 atoms): 33 to 41 s each on one H100.", "HSE06 in our DFT code: both charges' relaxations, the points of both curves, and the searches for lower electronic states (216 atoms): 331 s on one H100.", "HSE06 relaxation of the perfect supercell, and band edges in the primitive cell, in our DFT code (216 atoms): 14 s on one H200.", "HSE06 electron–phonon couplings with the band edges in our DFT code (216 atoms): 336 s on one H100.", "DD-r²SCAN in our DFT code: both charges' relaxations, the points of both curves, and the searches for lower electronic states (216 atoms): 357 s on one H100.", "DD-r²SCAN relaxation of the perfect supercell, and band edges in the primitive cell, in our DFT code (216 atoms): 16 s on one H200.", "HISS in our DFT code: both charges' relaxations, the points of both curves, and the searches for lower electronic states (216 atoms): 485 s on one H100.", "HISS relaxation of the perfect supercell, and band edges in the primitive cell, in our DFT code (216 atoms): 31 s on one H200.", "r²SCAN in our DFT code: both charges' relaxations, the points of both curves, and the searches for lower electronic states (216 atoms): 2,001 s on 32 vCPUs (AMD EPYC 9755).", "r²SCAN relaxation of the perfect supercell, and band edges in the primitive cell, in our DFT code (216 atoms): 43 s on 32 vCPUs (Intel Xeon)."]}